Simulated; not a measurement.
{"formula": "Ca3(BO3)P", "space_group": "P6_3/mmc", "property": "relaxed structure and formation energy", "method": {"name": "r²SCAN", "program": "dft", "known_error": "On oxides and halides in our tests, it missed measured formation enthalpies by 0.07 eV per atom and volumes by 1% on average. Its competing phases and elements may have used one too. Put on one zero, their energies agreed within 0.13 meV per atom in nine of ten, but about one magnetic run in fifty ended in another state."}, "notes": ["A learned potential took the relaxation's first steps, and DFT finished it. No distortion of lower symmetry was looked for, except any that an order of spins or orbitals brings, so the crystal may be unstable against one.", "The hull is built from a list of measured and predicted phases of these elements, in the same method. Most of those were relaxed by a learned potential and then loosely by DFT, which in a few left the potential's cell as it was.", "A label such as Ca1 counts that element's sites, in the structure's order.", "Our list of phases has no other structure of this formula, so none was compared.", "The gap in r²SCAN is typically 20 to 30% too narrow, by our tests."], "structure": {"cell": {"a": 5.052, "c": 11.87}, "sites": [["Ca", "2b", 0, 0, 0.25], ["Ca", "4f", "1/3", "2/3", 0.6029], ["B", "2c", "1/3", "2/3", 0.25], ["P", "2a", 0, 0, 0], ["O", "6h", 0.4895, 0.979, 0.25]], "relaxed_in": "r²SCAN", "before_relaxation": {"source": "a calculated one, made by putting other elements into a structure from the Materials Project or the Crystallography Open Database and relaxing it with the learned potential PET-OMat", "space_group": "P6_3/mmc", "cell": {"a": 5.096, "c": 11.853}, "sites": [["Ca", "2b", 0, 0, 0.25], ["Ca", "4f", "1/3", "2/3", 0.6013], ["B", "2c", "1/3", "2/3", 0.25], ["P", "2a", 0, 0, 0], ["O", "6h", 0.4895, 0.979, 0.25]]}}, "values": {"formation_energy_eV_per_atom": -2.603, "energy_above_hull_meV_per_atom": 0, "cohesive_energy_eV_per_atom": 5.65, "band_gap_eV": 2.98, "gap_is_direct": true, "least_direct_gap_eV": 2.98, "density_g_per_cm3": 2.66, "volume_Å3_per_atom": 16.4, "magnetic_order": "none", "dimensions_of_bonding": 3, "is_polar": false, "nearest_neighbours_Å": {"B–O": 1.37, "Ca–O": 2.34, "Ca–P": 2.97}, "neighbours": {"Ca1": "6 O at 2.53 Å and 2 P at 2.97 Å [CaO₆P₂ hexagonal bipyramid]", "Ca2": "3 O at 2.34 Å and 3 P at 3.16 Å", "B": "3 O at 1.37 Å", "P": "8 Ca (2 at 2.97 and 6 at 3.16 Å)", "O": "1 B at 1.37 Å and 4 Ca (2 at 2.34 and 2 at 2.53 Å)"}, "shortest_distances_of_other_pairs_Å": {"Ca–B": 2.92, "Ca–Ca": 3.4}, "lowest_mixture_of_other_formulas": [{"formula": "Ca3(BO3)2", "space_group": "R-3c", "share_of_atoms": 0.633, "formation_energy_eV_per_atom": -3.146, "structure_is_from": "the Materials Project"}, {"formula": "Ca4P2O", "space_group": "I4/mmm", "share_of_atoms": 0.207, "formation_energy_eV_per_atom": -1.907, "structure_is_from": "the Materials Project"}, {"formula": "Ca5P4", "space_group": "Cmce", "share_of_atoms": 0.148, "formation_energy_eV_per_atom": -1.329, "structure_is_by_analogy": true}, {"formula": "CaB6", "space_group": "Pm-3m", "share_of_atoms": 0.011, "formation_energy_eV_per_atom": -0.477, "structure_is_from": "the Materials Project"}], "energy_above_that_mixture_meV_per_atom": -13}, "notes_on_the_results": {"notes": ["Through its 2 P and 6 O, Ca1 shares faces with 6 Ca, edges with 3 B, and corners with 14 Ca. Through its 3 P and 3 O, Ca2 shares faces with 4 Ca, edges with 3 Ca, and corners with 12 Ca (Ca–P–Ca 106 to 180°) and 3 B. Through its 3 O, B shares edges with 3 Ca, and corners with 6 Ca.", "The formation energy is relative to fcc Ca, α-rhombohedral B, black P (measured enthalpies usually start from red P or else from white P, which lies higher) and O₂ molecules.", "The relaxed crystal is itself among the listed phases, one built by analogy with a form of Sr₃BPO₃.", "No moments survive from a start with parallel spins.", "The band gap is direct, at M."]}, "run_times": {"relaxation_and_ground_state": ["The learned potential PET-MAD, first guess at the structure, which DFT may not use (16 atoms): 14 s on 4 vCPUs (Intel Xeon).", "r²SCAN single point, 2 runs (16 atoms): 17 s (50 k-points, spin-polarised) and 20 s (256 k-points) on 4 vCPUs (AMD EPYC).", "r²SCAN relaxation (16 atoms, 50 k-points, 5 steps): 11 s on 4 vCPUs (AMD EPYC).", "r²SCAN single point with band energies, 2 runs (16 atoms, 50 k-points): 12 s (bands at 8 k-points) and 21 s (bands at 36 k-points) on 4 vCPUs (AMD EPYC).", "Together these used 6.3 vCPU-minutes."]}}